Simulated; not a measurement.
{"formula": "Tl2SrMgF6", "space_group": "C2/m", "property": "orbital make-up of the electronic states", "method": {"name": "r²SCAN, with Löwdin's projections of the states", "program": "our DFT code", "known_error": "In our tests on 61 crystals, our DFT code and VASP agreed within 0.05 eV on a centre and 1 point on a share nine times in ten, but another choice of orbitals often changes a share by 10 to 60% of itself, and typically moves a centre by 0.1 eV, or by 0.3 for an early metal's d and 0.7 for a metal's p."}, "notes": ["Our DFT code projects the states on free atoms' orbitals, made orthogonal by Löwdin's method, and our own script averages over energy, so counts and shares are approximate.", "A shell's centre is the mean energy of the middle 80% of its filled states, over all its element's atoms, and its marks are the means around their 10% and 90% points. Its count includes its share of the bonds, so a formally empty shell has one too.", "What a shell has below the lowest energy that is counted, as in the 2s bands of N, O and F, is left out, so its count can be short.", "Energies are from the valence-band top, and states are counted down to −12 eV, or −17 for Tl 6s. A shell may have gaps between its marks, so its centre is a mean and needn't be a level. Weight in a distant band can pull a mark far out, and the centre too.", "The shares of the highest filled and the lowest empty state are means over any states that are degenerate with them. Those within 0.3 eV can differ, since a flatter band nearby can outweigh that state.", "The rest of the states lies in shells that aren't named, such as most elements' outer s, or in no orbital, as between the atoms. Most metals' empty p shells aren't projected on, so their neighbours' counts and shares take in part of that weight.", "The empty d shell of Sr is projected on for the shares, and not for the counts.", "The d shell of Sr is wide enough to take in part of the neighbours' states, so its weight in the filled states can be too high.", "These states are calculated without spin–orbit coupling, which would split Tl 6p.", "The remaining notes are on the crystal's structure and ground state.", "Without spin–orbit coupling, the gap in r²SCAN of a halide of Tl or Pb is typically about 10% too narrow.", "With spin–orbit coupling a gap in r²SCAN is usually too narrow, so it needn't be nearer the real one than the gap without."], "values": {"filled_shells": {"Tl 6s": {"electrons_per_atom": 1.9, "centre_eV": -2.01, "lower_mark_eV": -3.9, "upper_mark_eV": -0.1}, "Tl 6p": {"electrons_per_atom": 0.4, "centre_eV": -2.44, "lower_mark_eV": -3.5, "upper_mark_eV": -1.3}, "F 2p": {"electrons_per_atom": 5.7, "centre_eV": -2.1, "lower_mark_eV": -3.4, "upper_mark_eV": -1.2}}, "shares_within_0.3_eV_of_the_valence_band_top_percent": {"F 2p": 51, "Tl 6s": 47, "Tl 6p": 1, "Sr 4d": 1, "the rest": 1}, "shares_within_0.3_eV_of_the_conduction_band_bottom_percent": {"Tl 6p": 75, "Sr 4d": 6, "F 2p": 4, "the rest": 14}, "shares_of_the_highest_filled_state_percent": {"F 2p": 57, "Tl 6s": 42, "the rest": 1}, "shares_of_the_lowest_empty_state_percent": {"Tl 6p": 75, "Sr 4d": 7, "F 2p": 3, "the rest": 15}}, "structure": {"cell": {"a": 10.551, "b": 6.051, "c": 6.279, "beta": 124.53}, "sites": [["Tl", "4i", 0.2398, 0, 0.7279], ["Sr", "2a", 0, 0, 0], ["Mg", "2d", 0, 0.5, 0.5], ["F", "4i", 0.2736, 0, 0.2324], ["F", "8j", 0.0292, 0.2646, 0.3081]], "relaxed_in": "r²SCAN", "starting_structure": "a calculated one from the Alexandria database"}, "ground_state": {"method": "r²SCAN", "program": "our DFT code", "energy_above_hull_meV_per_atom": 45, "magnetic_order": "none"}, "run_times": {"this_property": ["Our DFT code, r²SCAN single point with density of states, 2 runs (10 atoms, 5×5×5 k-mesh, 11×11×11 k-mesh for the density of states): 26 to 27 s each on 16 vCPUs (Intel Xeon).", "Of these, the runs added for the analysis of the shells (methods run: r²SCAN) used 6.9 vCPU-minutes.", "Of these, the runs added for the analysis of the band edges (methods run: r²SCAN) used 7.2 vCPU-minutes.", "A calculation may also rest on runs that weren't added for it."]}}